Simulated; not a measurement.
{"material": "amorphous GeTe₄", "nominal_atomic_percent": {"Ge": 20.0, "Te": 80.0}, "how_its_cells_were_made": "A learned potential (a NEP) cooled 6 melts of about 100 atoms (starting temperature 1200 K) at 0.7 K/ps, under 0.3 GPa, and another, PET-MAD, annealed them. VASP, in r²SCAN+rVV10 without spin, then relaxed each glass's atoms and volume at 0 K. The melts were cooled under a load, which was chosen to bring six trial glasses near their measured densities. So fast a quench leaves more disorder than a real glass has, and the composition may really crystallise or unmix.", "cell": "Number 5 of 6. One cell's values scatter about the glass's.", "atoms_in_the_cell": {"Ge": 20, "Te": 80}, "structure": {"method": "A learned potential's quench, last relaxed in r²SCAN+rVV10 by our DFT code.", "cubic_cell_side_angstrom": 15.268, "positions_angstrom": {"Ge": [[10.77, 12.53, 9.14], [9.73, 14.82, 6.28], [8.55, 7.42, 0.3], [14.33, 5.08, 8.48], [12.11, 6.93, 0.99], [5.52, 2.16, 12.58], [15.05, 10.67, 13.79], [10.43, 9.79, 2.52], [13.81, 11.76, 2.57], [7.95, 7.74, 9.43], [5.3, 12.23, 0.68], [4.33, 0.42, 0.6], [10.99, 11.21, 5.73], [5.65, 9.07, 5.68], [7.6, 2.09, 4.62], [12.1, 4.47, 0.34], [0.59, 3.31, 10.85], [11.67, 8.68, 14.21], [0.14, 7.99, 0.74], [5.3, 10.74, 9.12]], "Te": [[5.81, 5.88, 13.2], [1.42, 3.31, 4.08], [8.2, 14.8, 4.14], [14.2, 7.85, 13.65], [14.12, 11.02, 10.83], [12.6, 4.13, 13.04], [8.21, 0.72, 10.37], [7.39, 5.05, 9.79], [10.27, 1.83, 11.86], [6.25, 6.23, 0.61], [7.69, 13.26, 0.83], [10.25, 2.01, 7.17], [2.49, 6.87, 0.42], [7.63, 5.43, 6.92], [6.72, 1.98, 7.1], [13.95, 14.71, 2.23], [9.89, 7.03, 2.59], [11.31, 9.49, 11.44], [3.97, 7.48, 6.89], [1.44, 9.51, 5.32], [6.03, 3.19, 2.89], [6.91, 0.69, 0.8], [7.62, 3.75, 12.87], [0.76, 3.04, 1.4], [0.43, 12.31, 7.47], [5.12, 8.08, 9.44], [12.4, 0.03, 11.41], [11.3, 10.19, 8.12], [3.46, 12.19, 10.28], [11.65, 6.67, 6.03], [4.03, 1.83, 6.38], [5.64, 10.06, 14.6], [2.59, 5.81, 3.76], [9.75, 3.46, 1.0], [3.79, 2.61, 14.55], [3.95, 14.36, 8.64], [1.21, 14.83, 7.97], [13.36, 2.71, 1.84], [4.25, 14.75, 4.87], [0.08, 3.98, 13.36], [7.18, 8.73, 11.85], [13.79, 4.93, 5.88], [0.32, 13.59, 13.96], [12.04, 13.64, 5.63], [0.67, 10.55, 1.31], [2.52, 7.5, 12.99], [2.73, 15.18, 2.65], [5.22, 11.45, 6.62], [5.16, 5.27, 4.74], [9.96, 3.18, 4.67], [12.39, 14.56, 8.67], [12.9, 6.88, 9.73], [13.67, 2.78, 9.55], [0.7, 12.22, 4.7], [8.37, 10.07, 15.26], [6.41, 14.97, 12.17], [1.56, 5.19, 9.28], [2.32, 1.38, 10.79], [14.97, 8.64, 7.28], [0.29, 13.65, 11.14], [4.06, 11.79, 2.98], [11.13, 12.36, 11.76], [8.09, 8.12, 6.15], [2.46, 10.23, 13.06], [10.63, 5.81, 8.46], [7.52, 11.14, 10.47], [8.55, 13.09, 7.83], [9.99, 6.47, 13.6], [12.64, 9.78, 4.23], [4.98, 9.13, 3.14], [14.18, 6.86, 2.71], [14.98, 0.08, 4.7], [12.0, 11.33, 0.44], [0.72, 9.15, 9.82], [10.31, 0.82, 0.35], [11.01, 14.88, 2.79], [12.85, 13.77, 14.54], [4.42, 3.14, 10.39], [3.9, 13.66, 14.27], [8.8, 10.98, 4.29]]}}, "density": {"method": "The volume that VASP's r²SCAN+rVV10 gave after the learned potential's quench.", "known_error": "It was about 4% under the measured density in 32 chalcogenide glasses and films.", "g_per_cm3": 5.44}, "thermal_conductivity": {"method": "Calculated by the harmonic theory of Allen and Feldman, in r²SCAN+rVV10 without spin, by our plane-wave PAW DFT code. That relaxed the cell's atoms again at its volume, to 0.003 eV/Å, and found its force constants by perturbation theory, at 300 eV and Γ. They were interpolated to 4×4×4 wavevectors. The long-ranged forces of the Born charges are left out in this cell, where the filled and empty levels at that k-point, which may be a defect's, lie within 0.5 eV, and the levels there are smeared by 0.05 eV. A mode's diffusivity sums its couplings to the others by the heat flux, and we gave that sum's delta function a Gaussian's standard deviation of 0.26 meV, which is four spacings of the lower half of the modes. The modes have Bose–Einstein statistics, and the structure is frozen at every temperature. Anharmonicity, the long free paths of sound waves, any electrons' heat and a film's interfaces are left out.", "known_error": "It usually reads low, and it failed its check on changes. For about 35 chalcogenide glasses and films at room temperature, it gave a median of about 0.75 of the measured value, and 0.6 to 1.15 for eight in ten. Most bulk selenides read about 0.7, as did Ge₂Sb₂Te₅, the best-measured film, while one laboratory's films and two Te-rich glasses mostly read high. It followed the changes among bulk Ge–Ga–Se glasses, but among like tellurides it did worse than assuming none. Other temperatures are unchecked, and many such glasses soften or crystallise below 600 K.", "at_300_k_w_per_m_k": 0.123, "along_x_y_and_z_at_300_k_w_per_m_k": [0.117, 0.116, 0.136], "by_temperature_w_per_m_k": {"100 K": 0.117, "150 K": 0.121, "200 K": 0.122, "250 K": 0.123, "300 K": 0.123, "400 K": 0.123, "500 K": 0.124, "600 K": 0.124}}, "run_times": ["r²SCAN+rVV10 relaxation, perturbation theory and Allen–Feldman sums in our DFT code (100 atoms): 3,587 s on 16 vCPUs (AMD EPYC)."]}